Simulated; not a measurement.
{"material": "amorphous SiO₂/largely crystalline HfO₂ with an oxide layer of 75% La and 25% Li", "family": "dipole layers between amorphous silica and largely crystalline hafnia", "design": {"dopant": "La", "codopant": "Li", "share": 25}, "added_cations_1e14_per_cm2": {"La": 5.44, "Li": 1.81}, "method": "Learned potentials made this structure. NEP89 quenched the two films, and PET-MAD relaxed them, and then, with every mass set to 25 u, melted the middle of the stack at 5000 K, held it at 3200 K for 4.5 ps, cooled it to 1400 K in 9 ps and then to 100 K, and relaxed it. r²SCAN at 500 eV (PAW, Γ point, dipole correction) then relaxed it for up to 12 steps, towards 0.12 eV/Å. Atoms tagged 0 stayed where the potentials put them, and those tagged 2 moved as one body. The undoped stacks' and crystalline oxides' values were calculated beforehand in the DFT code, with the same PAW files. A threshold shift is the vacuum step of a blank, which is the same stack with a layer of HfO₂, less this stack's.", "check_against_measurements": "This method missed its check: for six elements, differences between mean shifts were 0.32 V off, where 0.25 was allowed and predicting no change gives 0.44. That supports a large change's direction, and not its size. The other quantities are unchecked. No measured shift was compared for Li.", "limits": "There is no silicon channel, gate metal or fixed charge, and the layer was put at the interface by hand. The potentials have no explicit long-range electrostatics. PET-MAD's energies favour large dipoles more than r²SCAN's do, so it probably exaggerates differences between layers. The slab's free faces can set its gap. The melt's height is fixed by an assumed volume for each oxide, which the added thickness mostly repeats.", "note": "This is one small glass. Its step scatters from glass to glass by 0.6 to 1.2 V, depending on the layer, so only the mean of many is a prediction. A state's shares are as the DFT code divides it among the atoms, and another division would give other shares.", "zero_of_the_shifts": "The blank only adds HfO₂ to HfO₂, which should shift nothing, yet its vacuum step lies 0.26 ± 0.05 V from that of the stack with no layer, for an unknown cause. So the zero of these shifts is unsure by about that much, and those from the blank were mostly more negative than the measured ones.", "threshold_shift_of_all_cells_V": {"mean": -0.738, "standard_error": 0.068, "cells": 127, "mean_from_the_stack_with_no_layer": -0.471}, "r2SCAN": {"vacuum_step_hafnia_less_silica_eV": -0.219, "slab_gap_eV": 4.049, "highest_filled_state_shares": {"O": 0.94, "Si": 0.04, "Hf": 0.0, "Li": 0.02, "La": 0.0}, "lowest_empty_state_shares": {"O": 0.23, "Si": 0.01, "Hf": 0.07, "Li": 0.0, "La": 0.68}, "threshold_shift_V": -0.665, "largest_force_left_eV_per_angstrom": 0.589, "dopants": {"La": {"effective_coordination_number": 4.7, "oxygen_bond_angstrom": 2.401, "share_of_its_oxygens_on_Si": 0.29, "share_of_its_oxygens_on_Hf": 0.79}, "Li": {"effective_coordination_number": 2.38, "oxygen_bond_angstrom": 1.988, "share_of_its_oxygens_on_Si": 1.0, "share_of_its_oxygens_on_Hf": 0.0}}, "Si_O_Si_bridges": 43, "oxygens_on_one_Si": 10, "O_O_bonds": 0}, "structure_from_the_learned_potentials": {"cell_angstrom": [10.5, 10.5, 29.0], "elements": "O Si O O O O Si O O O Si O O Si O O Si Si Si O O Si O O O Si Si O Si O O O Si O O Si Si O O Si O Si O Si O O O O Si Si O O Si O O Si O O Si O O O O O O O Si O O O Si O O O Hf O O O O O Hf O O Hf O O Hf O O O Hf O O O Hf O O O Hf O Hf O O O O O O O O O O O Hf O O Hf Hf Hf O O Hf O O Hf Hf Hf Hf Hf Hf Hf O O O Hf Hf Hf O O O O O O Hf O O O Li O La La O La O La O La Li O O O O La", "tags": "010010001011001101110100101100110100100110001000000100100001011101101111112212221112112212212112212111222112122222112122222121222111111121111212111111111111111111", "positions_angstrom": [[7.891, 5.193, 6.54], [7.05, 8.33, 11.65], [6.822, 0.282, 8.269], [1.609, 0.13, 8.22], [1.995, 1.572, 10.468], [0.536, 1.276, 6.098], [8.693, 3.921, 7.204], [8.406, 7.182, 8.241], [2.1, 9.3, 10.342], [0.491, 7.145, 8.133], [8.531, 3.579, 10.267], [7.925, 2.037, 10.032], [2.058, 3.404, 5.59], [9.74, 7.282, 9.18], [9.615, 5.983, 13.238], [5.336, 5.56, 9.504], [4.563, 2.6, 8.478], [2.287, 5.679, 14.655], [3.191, 5.017, 11.82], [7.299, 4.415, 10.936], [5.439, 8.671, 7.973], [0.606, 9.22, 10.904], [3.94, 5.146, 5.451], [1.858, 6.798, 5.86], [4.066, 7.679, 10.18], [4.308, 0.776, 6.15], [6.027, 5.397, 10.974], [0.215, 10.397, 11.938], [6.03, 9.64, 9.123], [7.02, 7.79, 6.067], [3.609, 9.105, 12.423], [3.855, 1.371, 12.46], [7.302, 1.797, 8.536], [9.975, 8.809, 9.79], [4.41, 7.724, 5.705], [0.564, 7.515, 6.537], [9.712, 6.945, 11.973], [9.622, 7.086, 5.909], [4.414, 2.258, 5.401], [3.289, 2.175, 11.254], [6.364, 9.316, 12.64], [1.221, 1.483, 9.022], [6.127, 2.892, 8.576], [3.434, 6.524, 6.187], [2.776, 5.497, 10.28], [3.928, 3.719, 7.524], [5.436, 10.142, 5.792], [4.317, 1.161, 7.741], [8.194, 6.815, 6.66], [3.628, 3.622, 5.935], [8.135, 2.38, 7.252], [1.163, 6.868, 14.996], [0.884, 2.815, 6.519], [3.536, 6.479, 7.797], [10.202, 1.393, 9.38], [1.424, 10.497, 6.598], [8.848, 4.271, 8.764], [2.868, 0.084, 5.862], [5.616, 8.594, 6.356], [9.833, 3.557, 11.215], [0.703, 9.109, 6.279], [9.75, 6.254, 10.449], [2.551, 5.894, 13.013], [4.752, 10.102, 10.065], [10.112, 3.799, 6.43], [4.15, 2.739, 10.019], [3.907, 6.327, 9.347], [1.507, 2.741, 8.035], [4.8, 4.885, 11.943], [7.114, 8.966, 10.121], [3.659, 9.113, 10.833], [0.614, 7.814, 11.874], [6.106, 6.829, 17.344], [0.648, 10.35, 15.345], [10.266, 0.604, 22.07], [8.518, 9.988, 21.783], [0.205, 3.253, 19.032], [6.766, 9.666, 23.594], [8.517, 7.264, 21.591], [8.513, 2.014, 21.583], [0.282, 3.418, 16.682], [6.024, 8.965, 15.868], [7.369, 3.213, 19.29], [5.015, 8.518, 23.172], [9.203, 2.176, 17.292], [6.812, 0.639, 19.943], [1.514, 8.52, 23.175], [1.514, 4.741, 21.785], [3.258, 9.094, 15.263], [5.015, 9.988, 21.78], [8.514, 3.265, 23.169], [1.375, 10.164, 18.231], [8.516, 4.739, 21.783], [10.2, 2.365, 14.955], [9.219, 0.673, 15.88], [3.266, 1.973, 23.539], [3.27, 7.224, 23.548], [4.883, 4.711, 18.338], [6.765, 5.853, 22.074], [3.218, 0.487, 20.004], [4.974, 0.014, 19.138], [7.741, 0.71, 14.718], [5.013, 4.74, 21.784], [6.762, 7.225, 23.542], [6.764, 1.973, 23.537], [8.267, 10.386, 17.649], [4.107, 9.978, 17.479], [5.011, 7.265, 21.588], [1.71, 4.78, 17.441], [5.013, 2.014, 21.583], [10.262, 1.972, 23.542], [1.514, 9.989, 21.782], [3.265, 0.604, 22.068], [1.512, 7.267, 21.593], [8.937, 7.657, 18.45], [8.457, 1.487, 19.145], [8.516, 8.517, 23.174], [1.696, 4.755, 19.399], [3.264, 9.666, 23.595], [1.512, 2.017, 21.585], [5.014, 3.265, 23.169], [10.267, 9.664, 23.598], [10.262, 7.222, 23.551], [2.48, 0.147, 16.506], [10.264, 5.855, 22.077], [1.526, 1.535, 19.305], [1.513, 3.267, 23.171], [6.767, 0.602, 22.067], [3.264, 5.855, 22.076], [9.706, 6.471, 15.211], [10.191, 0.633, 19.94], [3.259, 5.898, 20.043], [2.913, 3.141, 19.503], [4.419, 7.785, 16.361], [7.396, 8.488, 17.344], [5.378, 3.38, 19.655], [6.764, 4.413, 23.597], [0.049, 5.953, 19.909], [3.681, 1.447, 15.526], [8.739, 8.013, 15.745], [5.951, 8.696, 19.028], [10.264, 4.412, 23.599], [5.013, 6.779, 19.202], [3.263, 4.413, 23.599], [1.658, 4.206, 14.913], [2.493, 3.539, 11.921], [0.651, 4.515, 10.025], [5.043, 1.944, 18.359], [1.68, 8.99, 13.714], [3.713, 3.456, 16.738], [6.602, 5.725, 20.021], [8.534, 5.32, 18.899], [6.479, 6.815, 11.561], [0.272, 8.504, 19.459], [9.472, 5.027, 16.506], [0.447, 2.274, 12.85], [9.084, 0.381, 10.302], [3.512, 7.456, 18.025], [8.608, 8.097, 12.065], [1.753, 2.015, 17.245], [3.677, 6.02, 15.413], [5.411, 0.091, 14.214]]}, "structure_after_r2SCAN": {"cell_angstrom": [10.5, 10.5, 29.0], "elements": "O Si O O O O Si O O O Si O O Si O O Si Si Si O O Si O O O Si Si O Si O O O Si O O Si Si O O Si O Si O Si O O O O Si Si O O Si O O Si O O Si O O O O O O O Si O O O Si O O O Hf O O O O O Hf O O Hf O O Hf O O O Hf O O O Hf O O O Hf O Hf O O O O O O O O O O O Hf O O Hf Hf Hf O O Hf O O Hf Hf Hf Hf Hf Hf Hf O O O Hf Hf Hf O O O O O O Hf O O O Li O La La O La O La O La Li O O O O La", "tags": "010010001011001101110100101100110100100110001000000100100001011101101111112212221112112212212112212111222112122222112122222121222111111121111212111111111111111111", "positions_angstrom": [[7.891, 5.193, 6.54], [7.119, 8.338, 11.653], [6.822, 0.282, 8.269], [1.609, 0.13, 8.22], [1.874, 1.667, 10.485], [0.536, 1.276, 6.098], [8.693, 3.921, 7.204], [8.406, 7.182, 8.241], [2.165, 9.363, 10.415], [0.491, 7.145, 8.133], [8.564, 3.589, 10.239], [7.925, 2.062, 10.027], [2.058, 3.404, 5.59], [9.74, 7.282, 9.18], [9.929, 5.966, 13.26], [5.419, 5.554, 9.47], [4.563, 2.6, 8.478], [2.999, 6.027, 14.612], [3.349, 4.97, 11.82], [7.404, 4.484, 10.951], [5.439, 8.671, 7.973], [0.673, 9.19, 10.969], [3.94, 5.146, 5.451], [1.858, 6.798, 5.86], [4.102, 7.705, 9.967], [4.308, 0.776, 6.15], [6.104, 5.419, 10.949], [0.294, 10.35, 11.994], [6.03, 9.64, 9.123], [7.02, 7.79, 6.067], [3.947, 8.791, 12.291], [3.589, 1.128, 12.444], [7.302, 1.797, 8.536], [10.036, 8.795, 9.822], [4.41, 7.724, 5.705], [0.564, 7.515, 6.537], [9.868, 6.927, 11.992], [9.622, 7.086, 5.909], [4.414, 2.258, 5.401], [3.213, 2.129, 11.291], [6.59, 9.417, 12.656], [1.221, 1.483, 9.022], [6.127, 2.892, 8.576], [3.434, 6.524, 6.187], [2.892, 5.455, 10.287], [3.928, 3.719, 7.524], [5.436, 10.142, 5.792], [4.317, 1.161, 7.741], [8.194, 6.815, 6.66], [3.628, 3.622, 5.935], [8.135, 2.38, 7.252], [1.792, 7.137, 14.932], [0.884, 2.815, 6.519], [3.536, 6.479, 7.797], [10.176, 1.31, 9.303], [1.424, 10.497, 6.598], [8.848, 4.271, 8.764], [2.868, 0.084, 5.862], [5.616, 8.594, 6.356], [9.873, 3.593, 11.149], [0.703, 9.109, 6.279], [9.876, 6.259, 10.448], [2.921, 6.022, 12.948], [4.78, 10.135, 10.035], [10.112, 3.799, 6.43], [4.133, 2.613, 10.03], [3.968, 6.277, 9.313], [1.507, 2.741, 8.035], [4.955, 4.746, 11.892], [7.156, 8.997, 10.114], [3.745, 9.065, 10.748], [0.735, 7.835, 11.945], [6.925, 7.206, 17.1], [1.445, 10.691, 15.347], [11.23, 0.921, 21.945], [9.482, 10.305, 21.658], [1.192, 3.562, 18.974], [7.73, 9.983, 23.47], [9.481, 7.582, 21.466], [9.478, 2.332, 21.458], [1.236, 3.772, 16.626], [6.917, 9.454, 15.766], [8.276, 3.501, 19.218], [5.979, 8.836, 23.047], [10.155, 2.501, 17.275], [7.74, 0.915, 19.822], [2.479, 8.838, 23.05], [2.478, 5.059, 21.66], [4.03, 9.51, 15.081], [5.979, 10.306, 21.655], [9.479, 3.583, 23.044], [2.319, 10.528, 18.086], [9.48, 5.057, 21.658], [11.11, 2.721, 14.948], [10.16, 1.052, 15.836], [4.231, 2.29, 23.414], [4.234, 7.542, 23.423], [5.878, 5.018, 18.189], [7.73, 6.17, 21.949], [4.178, 0.79, 19.871], [5.902, 0.318, 18.979], [9.003, 1.186, 14.225], [5.977, 5.058, 21.659], [7.726, 7.542, 23.418], [7.728, 2.291, 23.412], [9.096, 10.73, 17.468], [4.959, 10.246, 17.335], [5.976, 7.583, 21.463], [2.625, 5.176, 17.424], [5.977, 2.332, 21.458], [11.226, 2.289, 23.417], [2.479, 10.307, 21.657], [4.229, 0.921, 21.943], [2.476, 7.585, 21.468], [9.856, 7.991, 18.295], [9.376, 1.794, 19.074], [9.481, 8.835, 23.049], [2.645, 5.054, 19.349], [4.228, 9.984, 23.47], [2.476, 2.334, 21.46], [5.978, 3.583, 23.044], [11.231, 9.982, 23.474], [11.227, 7.54, 23.426], [3.397, 0.527, 16.344], [11.229, 6.173, 21.952], [2.483, 1.847, 19.185], [2.478, 3.585, 23.046], [7.731, 0.92, 21.942], [4.228, 6.173, 21.951], [10.369, 6.648, 15.128], [11.139, 0.936, 19.815], [4.242, 6.186, 19.916], [3.92, 3.452, 19.371], [5.243, 8.235, 16.227], [8.291, 8.792, 17.237], [6.257, 3.649, 19.527], [7.728, 4.731, 23.472], [1.005, 6.283, 19.805], [4.756, 1.792, 15.452], [9.482, 8.244, 15.582], [6.856, 8.998, 18.859], [11.229, 4.73, 23.474], [5.928, 7.056, 19.011], [4.227, 4.731, 23.474], [2.617, 4.533, 15.067], [2.582, 3.55, 11.969], [0.77, 4.628, 10.249], [6.005, 2.222, 18.207], [2.282, 9.286, 13.627], [4.612, 3.861, 16.597], [7.55, 6.104, 19.882], [9.492, 5.592, 18.863], [6.417, 6.878, 11.544], [1.236, 8.806, 19.304], [10.319, 5.299, 16.516], [0.165, 2.096, 12.736], [9.034, 0.053, 9.874], [4.388, 7.77, 17.883], [8.653, 7.961, 12.039], [2.727, 2.379, 17.13], [4.414, 6.561, 15.175], [6.389, 0.5, 14.266]]}, "run_times": ["melt and quench of 2 cells with the learned potential PET-MAD, 64 runs (162 atoms): 2,010 to 5,324 s each on 4 vCPUs (AMD EPYC, Intel Xeon).", "r²SCAN relaxation, 127 runs (162 atoms): 122 to 1,111 s each on 16 vCPUs (AMD EPYC, Intel Xeon).", "HSE06 single point, 4 runs (162 atoms): 418 to 564 s each on 16 vCPUs (AMD EPYC)."]}